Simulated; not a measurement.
{"formula": "Ga2HfCl6", "space_group": "P-31m", "property": "orbital make-up of the electronic states", "method": {"name": "r²SCAN+rVV10, with Löwdin's projections of the states", "program": "our DFT code", "known_error": "In our tests on 61 crystals, our DFT code and VASP agreed within 0.05 eV on a centre and 1 point on a share nine times in ten, but another choice of orbitals often changes a share by 10 to 60% of itself, and typically moves a centre by 0.1 eV, or by 0.3 for an early metal's d and 0.7 for a metal's p."}, "notes": ["Our DFT code projects the states on free atoms' orbitals, made orthogonal by Löwdin's method, and our own script averages over energy, so counts and shares are approximate.", "A shell's centre is the mean energy of the middle 80% of its filled states, over all its element's atoms, and its marks are the means around their 10% and 90% points. Its count includes its share of the bonds, so a formally empty shell has one too.", "Energies are from the valence-band top, and states are counted down to −17 eV. A shell may have gaps between its marks, so its centre is a mean and needn't be a level. Weight in a distant band can pull a mark far out, and the centre too.", "The shares of the highest filled and the lowest empty state are means over any states that are degenerate with them. Those within 0.3 eV can differ, since a flatter band nearby can outweigh that state.", "The rest of the states lies in shells that aren't named, such as most elements' outer s, or in no orbital, as between the atoms. Most metals' empty p shells aren't projected on, so their neighbours' counts and shares take in part of that weight.", "These states are calculated without spin–orbit coupling, which would split Hf 5d.", "The remaining notes are on the crystal's structure and ground state.", "The gap of a halide in r²SCAN+rVV10 is typically 25 to 35% too narrow, by our tests."], "structure": {"cell": {"a": 7.176, "c": 5.833}, "sites": [["Ga", "2c", "1/3", "2/3", 0], ["Hf", "1a", 0, 0, 0], ["Cl", "6k", 0.2813, 0, 0.2407]], "relaxed_in": "r²SCAN+rVV10", "starting_structure": "a calculated one, made by putting other elements into a structure from the Materials Project or the Crystallography Open Database and relaxing it with the learned potential PET-OMat"}, "values": {"filled_shells": {"Ga 4s": {"electrons_per_atom": 2.0, "centre_eV": -2.68, "lower_mark_eV": -5.2, "upper_mark_eV": -0.3}, "Ga 4p": {"electrons_per_atom": 0.8, "centre_eV": null, "lower_mark_eV": null, "upper_mark_eV": -2.3}, "Hf 5d": {"electrons_per_atom": 2.4, "centre_eV": null, "lower_mark_eV": null, "upper_mark_eV": -1.7}, "Cl 3p": {"electrons_per_atom": 5.4, "centre_eV": -2.98, "lower_mark_eV": -4.5, "upper_mark_eV": -1.7}}, "shares_within_0.3_eV_of_the_valence_band_top_percent": {"Cl 3p": 51, "Ga 4s": 45, "Hf 5d": 2, "the rest": 1}, "shares_within_0.3_eV_of_the_conduction_band_bottom_percent": {"Hf 5d": 74, "Cl 3p": 13, "Ga 4p": 9, "the rest": 4}, "shares_of_the_highest_filled_state_percent": {"Cl 3p": 54, "Ga 4s": 45}, "shares_of_the_lowest_empty_state_percent": {"Hf 5d": 73, "Cl 3p": 12, "Ga 4p": 9, "the rest": 7}}, "ground_state": {"method": "r²SCAN+rVV10", "program": "our DFT code", "energy_above_hull_meV_per_atom": 78, "magnetic_order": "none"}, "notes_on_the_results": {"notes": ["Part of Ga 4p lies far down, among the s bands, which pull its lower mark down to −15.2 eV, and can pull its centre too, which comes out at −5.63 eV, so neither is given as a value.", "Part of Hf 5d lies far down, among the s bands, which pull its lower mark down to −15.0 eV, and can pull its centre too, which comes out at −4.93 eV, so neither is given as a value.", "The remaining notes are on the crystal's structure and ground state.", "Another structure of this formula, one from Alexandria in space group P2_1/c, lies 40 meV per atom below the crystal."]}, "run_times": {"this_property": ["Our DFT code, r²SCAN+rVV10 single point with density of states (9 atoms, 80 k-points, 810-point k-mesh for the density of states): 12 s on 16 vCPUs (Intel Xeon)."]}}